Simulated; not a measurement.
{"formula": "KTm2Cu3Se5", "space_group": "Cmcm", "property": "vacancy", "of": {"defect": "K vacancy", "charge": 0}, "method": {"name": "r²SCAN supercell, relaxed in a fixed cell", "program": "our DFT code", "known_error": "In 25 pure metals the vacancy's energy was 0.3 eV from the measured one on average and up to 1.1 eV off, and five vacancies other than O's in compounds with a gap were 0.2 to 1.1 eV too low; no alloy or metallic compound was checked, and of magnetic compounds only two oxides, whose O vacancies were 0.3 and 0.9 eV too high."}, "notes": ["It is in a supercell of 110 atoms that repeats every 12.4 Å.", "The 4f electrons of Tm are held in the core, so a vacancy's electrons or holes can't change their number here. If they do in the real crystal, the vacancy takes less energy.", "In the compound the chemical potential of K is at most its element's, and wherever it is lower, the vacancy costs less by as much.", "This functional tends to spread holes that may really be localised, with a distortion and a deep level, and no starting structure was made to localise a single one.", "Only the neutral defect was calculated, though in a crystal with a gap a charged one may cost less.", "The remaining notes are on the crystal's structure and ground state.", "Tm is calculated as trivalent, with its 4f electrons held in the core, so their moment and levels are left out. Its PAW file is pslibrary's, regenerated with an added f projector that was set by agreement with VASP.", "Tm's empty 4f level may really lie below the conduction band, and narrow the gap.", "r²SCAN puts Cu's and Ag's filled d levels too high, so such a compound's gap is typically 0.6 to 1.1 eV too narrow, and can close."], "caution": "Some of these results are doubtful; see the notes after them.", "structure": {"cell": {"a": 4.061, "b": 14.281, "c": 16.764}, "sites": [["K", "4c", 0, 0.0619, 0.25], ["Tm", "8f", 0, 0.1926, 0.5935], ["Cu", "4c", 0, 0.3408, 0.25], ["Cu", "8f", 0, 0.4168, 0.5288], ["Se", "4c", 0, 0.7497, 0.25], ["Se", "8f", 0, 0.166, 0.0711], ["Se", "8f", 0, 0.4397, 0.1193]], "relaxed_in": "r²SCAN", "starting_structure": "a calculated one from the Materials Project"}, "values": {"formation_energy_with_its_atom_put_in_its_element_eV": 2.72, "the_same_with_no_atom_moved_eV": 2.8, "element_as": "bcc K (space group Im-3m)", "change_of_net_moment_without_4f_moments_muB": null}, "ground_state": {"method": "r²SCAN", "program": "our DFT code", "energy_above_hull_meV_per_atom": 6, "magnetic_order_without_4f_moments": "none"}, "notes_on_the_results": {"notes": ["Relaxing moves the nearest atoms: 8 Se by 0.01 Å outwards on average; 3 Cu by 0.01 Å inwards on average.", "It has no moment in this cell, where both spins share an odd number of electrons equally, though a lone vacancy would have at least one unpaired. The crystal's gap in r²SCAN is 1.38 eV, and the vacancy leaves 1.0 holes in the valence band or near it. Electrons or holes crowd the band of so small a cell, and an estimate of that, 0.08 eV, has been taken off the energy.", "A learned potential (PET-OMat) gave DFT its first guess, and found no other low minimum by pushing the atoms around this vacancy."]}, "run_times": {"this_property": ["The learned potential PET-OMat, relaxations of a supercell with a vacancy (109 atoms, 1 defect position): 41 s on 16 vCPUs (Intel Xeon).", "Our DFT code, r²SCAN relaxation in a fixed cell, 2 runs (4 k-points, 4 steps): 48 s (110 atoms) and 53 s (109 atoms) on 16 vCPUs (AMD EPYC).", "Our DFT code, r²SCAN single point, 4 runs (109 atoms): from 37 s (4 k-points) to 69 s (4 k-points, spin-polarised) on 16 vCPUs (AMD EPYC), summing to 3.8 min.", "Our DFT code, r²SCAN single point, 2 runs (22 atoms): 40 s (20 k-points) and 42 s (40 k-points) on 4 vCPUs (Intel Xeon).", "Together these used 1.7 vCPU-hours.", "Its runs, timed or not, include those on the perfect crystal, but not any shared ones behind its element's energy."]}}